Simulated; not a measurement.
{"formula": "Sc3NiPd2Ga3", "space_group": "P-62m", "property": "relaxed structure and formation energy", "method": {"name": "r²SCAN", "program": "dft", "known_error": "On alloys and other crystals with few anions or none in our tests, it missed measured formation enthalpies by 0.05 eV per atom and volumes by 1.5% on average. Its competing phases and elements may have used any of our builds. Put on one zero, their energies agreed within 0.13 meV per atom in nine of ten, but about one magnetic run in fifty ended in another state."}, "notes": ["A learned potential took the relaxation's first steps, and DFT finished it. No distortion of lower symmetry was looked for, except any that an order of spins or orbitals brings, so the crystal may be unstable against one.", "The hull is built from a list of measured and predicted phases of these elements, in the same method. Most of those were relaxed by a learned potential and then loosely by DFT, which in a few left the potential's cell as it was.", "In our tests the cohesive energies of 22 transition metals missed by 0.4 eV per atom on average, and a compound carries its elements' errors in proportion.", "The states at the Fermi level are averaged over about 0.1 eV.", "Our list of phases has no other structure of this formula, so none was compared."], "structure": {"cell": {"a": 7.18, "c": 3.335}, "sites": [["Sc", "3f", 0.3963, 0, 0], ["Ni", "1a", 0, 0, 0], ["Pd", "2d", "1/3", "2/3", 0.5], ["Ga", "3g", 0.7437, 0, 0.5]], "relaxed_in": "r²SCAN", "before_relaxation": {"source": "a calculated one from the Open Quantum Materials Database", "space_group": "P-62m", "cell": {"a": 7.278, "c": 3.319}, "sites": [["Sc", "3f", 0.3932, 0, 0], ["Ni", "1a", 0, 0, 0], ["Pd", "2d", "1/3", "2/3", 0.5], ["Ga", "3g", 0.7397, 0, 0.5]]}}, "values": {"formation_energy_eV_per_atom": -0.823, "energy_above_hull_meV_per_atom": 0, "cohesive_energy_eV_per_atom": 4.54, "band_gap_eV": 0.0, "states_at_fermi_level_per_eV_per_atom": 0.87, "unenhanced_sommerfeld_coefficient_mJ_per_K2_per_mol_of_atoms": 2.06, "density_g_per_cm3": 6.86, "volume_Å3_per_atom": 16.54, "magnetic_order": "none", "dimensions_of_bonding": 3, "is_polar": false, "nearest_neighbours_Å": {"Ni–Ga": 2.48, "Pd–Ga": 2.71, "Sc–Pd": 2.76}, "neighbours": {"Sc": "4 Pd at 2.76 Å, 1 Ni at 2.85 Å, 6 Ga at 3.00 Å and 2 Sc at 3.34 Å", "Ni": "6 Ga at 2.48 Å and 3 Sc at 2.85 Å", "Pd": "3 Ga at 2.71 Å and 6 Sc at 2.76 Å", "Ga": "2 Ni at 2.48 Å, 2 Pd at 2.71 Å and 6 Sc at 3.00 Å"}, "shortest_distances_of_other_pairs_Å": {"Ga–Ga": 3.19, "Ni–Ni": 3.34, "Pd–Pd": 3.34}, "lowest_mixture_of_other_formulas": [{"formula": "ScPdGa", "space_group": "Pnma", "share_of_atoms": 0.667, "formation_energy_eV_per_atom": -0.892, "structure_is_from": "the Materials Project"}, {"formula": "ScNiGa", "space_group": "Pnma", "share_of_atoms": 0.333, "formation_energy_eV_per_atom": -0.68, "structure_is_by_analogy": true}], "energy_above_that_mixture_meV_per_atom": -2}, "notes_on_the_results": {"notes": ["The formation energy is relative to hcp Sc (ferromagnetic in r²SCAN, unlike the real metal; the moments lower that metal by about 40 meV per Sc atom), ferromagnetic fcc Ni, fcc Pd (ferromagnetic in r²SCAN, unlike the real metal; the moments lower that metal by about 10 meV per Pd atom) and α-Ga.", "The relaxed crystal is itself among the listed phases, one from OQMD.", "No lower state came from starting with parallel or opposed spins."]}, "run_times": {"relaxation_and_ground_state": ["The learned potential PET-OMat, first guess at the structure, which DFT may not use (9 atoms): 13 s on 4 vCPUs (AMD EPYC).", "r²SCAN single point, 14 runs: from 11 s (9 atoms, 275 k-points, light settings) to 52 s (18 atoms, 150 k-points, spin-polarised, light settings) on 4 vCPUs (AMD EPYC), summing to 5.3 min.", "r²SCAN single point, 5 runs (18 atoms, spin-polarised, light settings): from 15 s (150 k-points) to 44 s (198 k-points) on 16 vCPUs (AMD EPYC), summing to 2.4 min.", "r²SCAN relaxation (9 atoms, 275 k-points, 6 steps): 27 s on 4 vCPUs (AMD EPYC).", "r²SCAN relaxation (9 atoms, 735 k-points, 5 steps): 17 s on 16 vCPUs (AMD EPYC).", "r²SCAN single point with band energies (9 atoms, 432 k-points, bands at 144 k-points): 17 s on 16 vCPUs (AMD EPYC).", "Together these used 72 vCPU-minutes."]}}